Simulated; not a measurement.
{"step": "Ni(tmeda)Cl2* → Ni(tmeda)Cl* + Cl*", "covered_by": "Ni*, 36 in the cell, or 21.9 a nm²", "abbreviations": {"tmeda": "tetramethylethylenediamine, C6H16N2"}, "face": "NiAl(110)", "about": "Part of a network of reactions for the thermal atomic layer deposition of NiAl on itself. The slab was cut from the crystal at rev-vdW-DF2's lattice (a = 2.881 Å), and is 6.2 Å thick, with its lowest 50% of atoms held and Al and Ni outermost. In rev-vdW-DF2 it had the lowest surface energy of 8 endings of 5 low-index faces that aren't polar, each in its smallest cell, at chemical potentials midway between those of the film's equilibria with its two neighbouring solids. In rev-vdW-DF2's tests of this slab with Cl, CO and an adatom, a finer k-mesh than the energies' moved an energy of adsorption by up to 0.02 eV (1.2%), a wider cell (where the site was the same) by 0.01 eV (1.1%), and more held layers by 0.04 eV (2.9%), where the percentages are of those energies' mean size.", "method": "Plane-wave PAW DFT in our DFT code. rev-vdW-DF2 made the structures and vibrations, from starts that learned potentials proposed, and r²SCAN+rVV10, optB88-vdW and RPBE are single points on those structures. optB88-vdW is close kin to rev-vdW-DF2, so their agreement shows little. RPBE has no dispersion, so it binds large fragments too weakly, to the slab and to each other. A star marks what is adsorbed. Energies are electronic, with no zero-point energy unless they say so. PET-MAD ran with D3 dispersion. The slab is Al56Ni56, with its lowest 56 atoms held, in a cell of 1.64 nm² by 27.5 Å, with a dipole correction. Its k-mesh is 2×2 shifted for structures and 3×3 for energies, which are extrapolated from a Gaussian smearing of 0.2 eV. Each energy had a search for lower electronic states. rev-vdW-DF2's also tested for a magnet, and the other methods have spin only where it found one. In a bond or a structure the slab's atoms are marked (s) and the layer's (l), and z is from the slab's highest atom under the layer alone. Atoms count as bonded within 1.22 times the sum of their covalent radii plus 0.1 Å, and hollows of different stacking aren't told apart. Wavenumbers are with the slab held still, so by the reduced mass the stretch of a bond to one of its atoms is too low, by up to about half where that atom is much the lighter. The layer is held still too, so the stretch of a heavy atom's bond to one of its light atoms can be several times too low. The layer serves as the surface. Its atoms stay near their places in the lowest arrangement found in which all touch the slab, and none of the slab's moves by over about 1.8 Å. Each energy is taken against that layer alone. Whatever the equation names is added to the whole layer. Whether such a layer would form, or last at a process's temperature, isn't tested here. Each reactant and product is at its lowest found, in a cell of its own with the whole layer. But Ni(tmeda)Cl2* was sought by landing the free molecule, so a lower form may lie behind a barrier. A path may pass through such a form, and the values still count from the given one.", "the_layer_alone_in_rev-vdW-DF2": {"copies_by_their_bonds": {"Ni to 2 Al and 1 Ni": 16, "Ni to 2 Al and 2 Ni": 6, "Ni to 1 Al": 6, "Ni to 1 Al and 2 Ni": 4, "Ni to 1 Ni": 4}, "contacts_of_bonding_length_between_copies": {"Ni–Ni": 108}}, "search": "The learned potential PET-MAD began 18 scans and 40 guesses with the bonds half made, and refined the lowest. DFT tried 3 of its lowest paths, and a lower one may exist. Moves between sites are taken to be faster than the step.", "known_errors": ["Against 15 barriers of small molecules on Ru, Rh, Ir and NiAl, derived from measurements (three are those of functionals that match molecular beams, one of them RPBE), the mean absolute error was 0.41 eV (46% of the mean size) in rev-vdW-DF2, 0.50 (55%) in r²SCAN+rVV10, 0.35 (39%) in optB88-vdW and 0.16 (18%) in RPBE. On average rev-vdW-DF2 put the 7 from the gas 0.56 eV (77%) too low, the 5 splittings on the surface 0.29 eV (31%) too low and the 3 recombinations 0.28 eV (22%) too high. In rev-vdW-DF2, 29 differences between them of over 0.2 eV (0.87 on average) were 58% off, and 86% had the right sign. So rev-vdW-DF2 missed our pass mark (0.2 eV and 25%, with differences under 50% off and 85% right in sign). RPBE met it. Trends between faces are barely tested. No measured case had a halogen, a precursor or a large ligand, or was on Mo or a silicide.", "In all 26 whole reactions that were checked against tabulated enthalpies (of metal halides, carbonyls and RuO₄), all four methods put the way from the gaseous precursor to the film too far uphill, by a mean 1.6 to 1.9 eV a molecule (47% to 57% of the mean size). Their spread doesn't show this error, and how it's shared among the steps is unknown.", "That check is of clean faces. Among spectators only two values were checked, water's binding among O on Ru and CO's barrier to burning among O on Rh (with 0.44 of a layer, against the measured 0.5), and the mean absolute error was 0.18 eV (20% of the mean size) in rev-vdW-DF2, 0.33 (37%) in r²SCAN+rVV10, 0.18 (21%) in optB88-vdW and 0.27 (30%) in RPBE. These are too few for a pass.", "A lower arrangement may exist. A fragment that is no step's reactant has seldom had such a start.", "Of 161 random states and tops on covered faces, a search twice as long from another seed found one lower by over 0.1 eV for 29 (18%), by 1.12 eV at most, and only a higher one for 25. It found one for 1 of the 2 that had none.", "In 14 random cases with no spin in the narrower cells, VASP's r²SCAN+rVV10 gave the saddles' heights over their two ends within 0.008 eV of this program's on average (1.0% of their mean size), and 0.04 eV at worst."], "outcome": "The top is a saddle that was converged on DFT's forces, with a negative curvature along its mode. DFT relaxations from its two sides gave the structures before and after it. Those could stop at 0.05 eV/Å, so either may be a shelf and no true minimum.", "top_above_the_reactants_eV": {"covered": {"rev-vdW-DF2": 0.05, "r²SCAN+rVV10": 0.05, "optB88-vdW": 0.06, "RPBE": 0.08, "range": "0.03 eV, of values near zero (0.01 eV without RPBE)"}, "clean": {"r²SCAN+rVV10": 0.26, "optB88-vdW": 0.25, "RPBE": 0.37}}, "top_above_the_free_molecule_eV": {"covered": {"rev-vdW-DF2": -2.51, "r²SCAN+rVV10": -2.39, "optB88-vdW": -2.7, "RPBE": -0.72, "range": "1.98 eV, 95% of their mean size (0.31 eV without RPBE)", "signs": "agree"}, "clean": {"r²SCAN+rVV10": -1.18, "optB88-vdW": -1.51, "RPBE": 0.29}}, "rise_of_the_top_from_the_clean_face_eV": {"r²SCAN+rVV10": -1.2, "optB88-vdW": -1.19, "RPBE": -1.01, "signs": "agree"}, "rates": {"about": "By transition-state theory, at kT/h over the highest in free energy of the top and the two sides, with no tunnelling, diffusion or count of equivalent paths. Where two fragments meet, a constant is per site, and is to be multiplied by both coverages. The adsorbate's atoms vibrate harmonically on a rigid slab, with imaginary modes and those under 50 cm⁻¹ raised to that, which understates the entropy of what is loosely bound. They leave out the layer's own vibrations and the entropy of its arrangements. The products apart have no energy here, so no rise to them is counted.", "°C": [200, 300, 400], "forward": {"rev-vdW-DF2_zero_point_change_to_the_top_eV": -0.03, "rev-vdW-DF2_prefactor_over_the_top_at_300_°C_per_s": "4.1e+12", "log10_rate_constant_per_s": {"rev-vdW-DF2": [12.3, 12.4, 12.4], "r²SCAN+rVV10": [12.4, 12.4, 12.5], "optB88-vdW": [12.2, 12.3, 12.4], "RPBE": [12.0, 12.1, 12.2], "range": [0.4, 0.3, 0.3], "range_without_RPBE": [0.2, 0.1, 0.1]}}, "from_the_gas": {"about": "Of an ideal gas that is trapped at every collision, and then either leaves or takes this step, on 15 sites a nm².", "collisions_per_site_and_s_at_10_Pa": [5200.0, 4700.0, 4300.0], "log10_chance_per_collision": {"rev-vdW-DF2": [0.0, 0.0, 0.0], "r²SCAN+rVV10": [0.0, 0.0, 0.0], "optB88-vdW": [0.0, 0.0, 0.0], "RPBE": [0.0, 0.0, -0.1], "range": [0.0, 0.0, 0.1], "range_without_RPBE": [0.0, 0.0, 0.0]}}}, "in_rev-vdW-DF2": {"apart": {"Ni(tmeda)Cl2*": "Ni to 1 Ni; Cl to 1 Ni (×2)"}, "along_the_path": {"before": {"eV_against_the_top_on_the_structures_mesh": -0.04, "parting_Ni1–Cl27_Å": 2.31, "bonded": "Ni to 1 Ni; Cl to 1 Ni; Cl to 2 Ni"}, "top": {"eV_against_the_top_on_the_structures_mesh": 0.0, "parting_Ni1–Cl27_Å": 2.72, "bonded": "Ni to 1 Ni; Cl to 1 Ni; Cl to 2 Ni"}, "after": {"eV_against_the_top_on_the_structures_mesh": -1.52, "parting_Ni1–Cl27_Å": 6.22, "bonded": "Ni to 4 Ni; Cl to 2 Ni (×2)"}}, "at_the_top": {"bonds_to_the_slab_Å": {"Ni1–Ni(l)": [2.54], "Cl26–Ni(l)": [2.18], "Cl27–Ni(l)": [2.19, 2.26]}, "own_bonds_Å": {"Ni1–N6": 2.15, "C2–N6": 1.48, "N6–C7": 1.48, "N6–C11": 1.49, "C11–C14": 1.51, "Ni1–N17": 2.03, "C14–N17": 1.49, "N17–C18": 1.49, "N17–C22": 1.48, "Ni1–Cl26": 2.22}, "bader_charge_e": -0.17, "bader_charges_e": {"Ni1": 0.62, "C2": 0.28, "N6": -0.93, "C7": 0.31, "C11": 0.3, "C14": 0.29, "N17": -0.93, "C18": 0.29, "C22": 0.27, "Cl26": -0.51, "Cl27": -0.5}, "work_function_eV": {"the_layer_alone": 5.33, "with_it": 3.84}, "moment_of_the_cell_μB": {"the_layer_alone": 5.74, "with_it": 3.31}, "wavenumbers_cm-1": "27i 32 44 55 72 76 97 111 128 148 165 175 187 209 225 229 244 247 280 283 292 301 306 359 400 429 441 466 479 587 760 784 917 938 974 992 998 1031 1046 1074 1077 1106 1141 1164 1189 1218 1222 1261 1268 1335 1365 1377 1382 1404 1408 1412 1415 1416 1430 1434 1439 1443 1445 1449 1466 2873 2887 2894 2898 2904 2927 2949 2952 2957 2976 2998 3002 3018 3047 3057 3057"}}, "notes": ["Each method takes the free molecule at its own lowest spin, with 0 unpaired electrons in rev-vdW-DF2, but 2 in r²SCAN+rVV10 and 2 in RPBE. On the surface they all began from rev-vdW-DF2's spin, so one that favours another may bind it too weakly, by up to several tenths of an eV.", "Ni(tmeda)Cl2* is taken as it lands from the gas, with no full bond from its Ni to the slab. A form with one may be much lower, and may be the one in which it lands on another face.", "Past the top further bonds part, to give Ni(tmeda)* + 2 Cl*, so the path doesn't end at the equation's products."], "doubts": ["Some of these results are doubtful; see the notes after them."], "notes_on_the_results": {"doubts": ["Ni(tmeda)Cl2* has a moment in r²SCAN+rVV10 and RPBE that differs from rev-vdW-DF2's by over 2 μB, so that energy may include the slab's own magnetism.", "Ni(tmeda)Cl2* had the program's warning on its electronic state: unconfirmed state.", "In rev-vdW-DF2 1 of 4 starts of Ni(tmeda)Cl2* didn't stay as they were. The lowest of those became Ni(tmeda)* + 2 Cl*, 1.46 eV below the given state, which may be short-lived.", "The top has a moment in r²SCAN+rVV10 and RPBE that differs from rev-vdW-DF2's by over 2 μB, so that energy may include the slab's own magnetism.", "The layer alone has a moment in r²SCAN+rVV10 and RPBE that differs from rev-vdW-DF2's by over 2 μB, so that energy may include the slab's own magnetism.", "The layer alone had the program's warning on its electronic state: unconfirmed state."]}, "run_times": ["a search for a fragment's layers with the learned potential PET-MAD (151 atoms): 4,336 s on 16 vCPUs (AMD EPYC).", "anneals by molecular dynamics, and relaxations with a learned potential, and not DFT (148 atoms): 65 s on one shared H100.", "relaxations with a learned potential, and not DFT (148 atoms): 2 s on one shared H100.", "rev-vdW-DF2 relaxation of a slab in our DFT code, 4 runs (148 atoms): 333 to 999 s each on 16 vCPUs (AMD EPYC).", "rev-vdW-DF2 single point on a slab in our DFT code, with a search for lower electronic states, 3 runs (148 to 175 atoms): 835 to 1,083 s each on 32 vCPUs (AMD EPYC).", "a search for a fragment's poses with the learned potential PET-MAD (175 atoms): 2,976 s on 16 vCPUs (Intel Xeon).", "a search for a step's saddles with the learned potential PET-MAD (175 atoms): 3,300 s on 16 vCPUs (AMD EPYC).", "rev-vdW-DF2 search for a saddle and its ends in our DFT code, with the learned potential PET-MAD choosing the steps (175 atoms): 6,793 s on 16 vCPUs (AMD EPYC).", "r²SCAN+rVV10 single point on a slab in our DFT code, with a search for lower electronic states, 2 runs (148 to 175 atoms): 904 to 1,082 s each on 32 vCPUs (AMD EPYC).", "optB88-vdW single point on a slab in our DFT code, with a search for lower electronic states, 2 runs (148 to 175 atoms): 424 to 708 s each on 32 vCPUs (AMD EPYC).", "RPBE single point on a slab in our DFT code, with a search for lower electronic states, 2 runs (148 to 175 atoms): 312 to 410 s each on 32 vCPUs (AMD EPYC).", "rev-vdW-DF2 single point on a slab in our DFT code, with a search for lower electronic states (148 atoms): 471 s on 16 vCPUs (AMD EPYC).", "rev-vdW-DF2 force constants of an adsorbate by finite differences in our DFT code, 5 runs (175 atoms): 2,233 to 3,602 s each on 16 vCPUs (AMD EPYC, Intel Xeon)."]}